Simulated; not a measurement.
{"formula": "Zn2Ga3Al", "space_group": "P2_1/m", "property": "relaxed structure and formation energy", "method": {"name": "r²SCAN", "program": "dft", "known_error": "On alloys and other crystals with few anions or none in our tests, it missed measured formation enthalpies by 0.05 eV per atom and volumes by 1.5% on average. Its competing phases and elements may have used any of our builds. Put on one zero, their energies agreed within 0.13 meV per atom in nine of ten, but about one magnetic run in fifty ended in another state."}, "notes": ["The hull is built from a list of measured and predicted phases of these elements, in the same method. Most of those were relaxed by a learned potential and then loosely by DFT, which in a few left the potential's cell as it was.", "The states at the Fermi level are averaged over about 0.1 eV.", "A label such as Zn1 counts that element's sites, in the structure's order.", "The formation energy is relative to hcp Zn, α-Ga and fcc Al.", "Our list of phases has no other structure of this formula, so none was compared."], "caution": "Some of these results are doubtful; see the notes after them.", "structure": {"cell": {"a": 4.854, "b": 4.305, "c": 10.382, "beta": 93.28}, "sites": [["Zn", "2e", 0.0558, 0.25, 0.0724], ["Zn", "2e", 0.5814, 0.25, 0.4359], ["Ga", "2e", 0.0699, 0.25, 0.5676], ["Ga", "2e", 0.1199, 0.25, 0.823], ["Ga", "2e", 0.5422, 0.25, 0.1681], ["Al", "2e", 0.5993, 0.25, 0.702]], "relaxed_in": "r²SCAN", "before_relaxation": {"source": "a calculated one from the Alexandria database", "space_group": "P2_1/m", "cell": {"a": 5.196, "b": 4.469, "c": 9.598, "beta": 99.41}, "sites": [["Zn", "2e", 0.015, 0.25, 0.0934], ["Zn", "2e", 0.5865, 0.25, 0.4492], ["Ga", "2e", 0.1076, 0.25, 0.5709], ["Ga", "2e", 0.2202, 0.25, 0.8562], ["Ga", "2e", 0.5142, 0.25, 0.1671], ["Al", "2e", 0.6966, 0.25, 0.735]]}}, "values": {"formation_energy_eV_per_atom": 0.07, "energy_above_hull_meV_per_atom": 70, "cohesive_energy_eV_per_atom": 2.44, "band_gap_eV": 0.0, "states_at_fermi_level_per_eV_per_atom": 0.22, "unenhanced_sommerfeld_coefficient_mJ_per_K2_per_mol_of_atoms": 0.52, "density_g_per_cm3": 5.63, "volume_Å3_per_atom": 18.05, "magnetic_order": "none", "dimensions_of_bonding": 3, "is_polar": false, "nearest_neighbours_Å": {"Zn–Ga": 2.51, "Ga–Ga": 2.64, "Ga–Al": 2.65}, "neighbours": {"Zn1": "5 Ga at 2.51 to 2.74 Å and 2 Zn at 2.66 Å", "Zn2": "5 Ga at 2.67 to 2.90 Å, 2 Zn at 2.67 Å and 3 Al (2 at 2.70 and 1 at 2.76 Å)", "Ga1": "3 Ga (2 at 2.64 and 1 at 2.65 Å), 4 Zn (1 at 2.67, 2 at 2.74 and 1 at 2.90 Å) and 2 Al at 2.74 and 2.85 Å", "Ga2": "3 Zn (2 at 2.58 and 1 at 2.62 Å), 3 Ga (1 at 2.65 and 2 at 2.70 Å) and 2 Al at 2.71 and 2.76 Å", "Ga3": "3 Zn (1 at 2.51, 1 at 2.74 and 1 at 2.78 Å), 2 Al at 2.65 Å and 2 Ga at 2.70 Å", "Al": "6 Ga at 2.65 to 2.85 Å and 3 Zn (2 at 2.70 and 1 at 2.76 Å)"}, "lowest_mixture_of_other_formulas": [{"formula": "Ga", "share_of_atoms": 0.5}, {"formula": "Zn", "share_of_atoms": 0.333}, {"formula": "Al", "share_of_atoms": 0.167}], "energy_above_that_mixture_meV_per_atom": 70}, "notes_on_the_results": {"notes": ["DFT reaches this structure both by itself and after a learned potential has taken the relaxation's first steps. No distortion of lower symmetry was looked for, except any that an order of spins or orbitals brings, so the crystal may be unstable against one.", "The crystal's relaxation moved far from the starting structure.", "No lower state came from starting with parallel spins.", "Its electrons could fill whole bands, but these overlap the next by at least 1.52 eV."]}, "run_times": {"relaxation_and_ground_state": ["The learned potential PET-MAD, first guess at the structure, which DFT may not use (12 atoms): 15 s on 4 vCPUs (AMD EPYC).", "r²SCAN single point, 3 runs (12 atoms): from 25 s (144 k-points, light settings) to 27 s (50 k-points, spin-polarised) on 4 vCPUs (Intel Xeon), summing to 78 s.", "r²SCAN single point, 3 runs (12 atoms): from 10 s (144 k-points, spin-polarised, light settings) to 16 s (432 k-points) on 16 vCPUs (Intel Xeon), summing to 40 s.", "r²SCAN relaxation, 4 runs (12 atoms): from 8 s (64 k-points, 6 steps) to 32 s (432 k-points, 5 steps) on 16 vCPUs (Intel Xeon), summing to 82 s.", "r²SCAN single point with band energies (12 atoms, 210 k-points, bands at 312 k-points): 29 s on 16 vCPUs (Intel Xeon).", "Together these used 46 vCPU-minutes."]}}